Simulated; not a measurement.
{"title": "Ni dissolved in RhSi", "series": ["Guests in RhSi, between the sites", "Guests in RhSi, on the Rh site", "Guests in RhSi, on the Si site", "Ni in silicides, between the sites", "Ni in silicides, on a metal's site", "Ni in silicides, on a non-metal's site"], "method": "Plane-wave PAW DFT in our DFT code, in a neutral periodic cell of the ideal crystal, of fixed size, at 0 K, with no zero-point energy or spin–orbit coupling. The learned potential PET-OMat-S 1.0 proposed starting structures, and gives none of the values. r²SCAN relaxed them with quicker settings: a 2×2×2 k-mesh, a smearing of 0.2 eV, coarser grids, larger cores for a host's late metals, and plane waves that fade out around 390 eV. r²SCAN's energies are single points at those structures, on a 6×6×5 mesh (interpolated from a coarser one) with that cutoff at 510 eV and a search for lower electronic and magnetic states, and are extrapolated from a smearing of 0.1 eV to none. PBEsol, RPBE and optB86b-vdW gave single points on the coarse mesh, with spin only where r²SCAN has moments and with those structures stretched to each one's own lattice, and take r²SCAN's correction for the mesh.", "definitions": "A solution energy is that of putting one guest atom in the crystal, and is positive where that costs energy. The guest comes from face-centred cubic Ni, whose atoms' moments, in μB, are 0.7 in r²SCAN, 0.6 in PBEsol, 0.7 in RPBE and 0.6 in optB86b-vdW. A removed host atom goes to a reservoir at either of two limits. Each is where the host meets that pure element (face-centred cubic Rh; diamond-cubic Si) or, if that comes first, where the other element's vacancies cost nothing. Each method has its own limits, which are named as in r²SCAN. These are outer bounds, which ignore antisites, the host's other compounds and any that the guest would form. A relaxation volume is by how much the defect would swell the crystal at a fixed shape (which the bulk modulus also assumes), from the cell's pressure. The strain energy is roughly what that swelling would take off the solution energy, and hasn't been taken off. A route's highest saddle includes the making of any vacancy, and so is its activation energy in equilibrium, along its easiest direction. Routes and sites that aren't listed aren't compared, and may be lower.", "known_errors": "These solution energies haven't been checked against measurements. Interstitials' barriers in compounds haven't been checked against measurements. In compounds, activation energies were on average 51% off the measured ones, and 9 of 10 were too high. That misses our mark for the values. In tests, a final mesh 1.6 times as dense moved 9 solution energies by 0.03 eV on average (0.9% of their size, and 0.06 eV at most). Cells of twice the size moved 15 solution energies by 0.05 eV on average (1.4% of their size, and 0.19 eV at most). VASP in our DFT code's place moved 9 solution energies by 0.01 eV on average (0.3% of their size, and 0.03 eV at most).", "host": {"name": "RhSi", "structure": "MnP type", "space_group": "Pnma (62)", "r²SCAN lattice constants, Å": [5.545, 3.092, 6.376], "r²SCAN bulk modulus, GPa": 218, "supercell": "96 sites, at least 11.26 Å from their images", "formation energy, eV per atom": {"r²SCAN": -0.85, "PBEsol": -0.89, "RPBE": -0.79, "optB86b-vdW": -0.78}, "r²SCAN mean Bader charges, e": {"Rh": -0.81, "Si": 0.81}, "r²SCAN chemical potentials, in eV from the pure elements'": {"Rh-rich": {"Rh": 0.0, "Si": -1.69}, "Si-rich": {"Rh": -1.69, "Si": 0.0}}}, "sites": {"on the Rh site": {"solution energy, eV": {"against pure Rh": {"r²SCAN": 0.81, "PBEsol": 0.72, "RPBE": 0.7, "optB86b-vdW": 0.66}, "Rh-rich": {"r²SCAN": 0.81, "PBEsol": 0.72, "RPBE": 0.7, "optB86b-vdW": 0.66}, "Si-rich": {"r²SCAN": -0.89, "PBEsol": -1.05, "RPBE": -0.88, "optB86b-vdW": -0.91}}, "agreement": "r²SCAN, PBEsol, RPBE and optB86b-vdW put its value against pure Rh from 0.66 to 0.81 eV, a spread of 19% of r²SCAN's value.", "in r²SCAN": {"guest's nearest atoms' distances, Å": {"Si": [2.36, 2.36, 2.4, 2.43, 2.51, 2.51], "Rh": [2.77, 2.77, 2.98, 2.98]}, "guest's Bader charge, e": -0.23, "guest's Bader volume, Å³": 12.1, "guest's moment, μB": 0.0, "relaxation volume, Å³": -2.9, "those distances in the perfect crystal, Å": {"Si": [2.41, 2.41, 2.42, 2.47, 2.51, 2.51], "Rh": [2.84, 2.84, 3.01, 3.01, 3.09, 3.09]}, "guest's distance from the site, Å": 0.03, "largest move of a host atom, Å": 0.07, "strain energy of the fixed cell, eV": 0.0, "atoms around the guest (x y z from it, Å)": "Si -1.01 1.54 1.47; Si -1.01 -1.55 1.47; Si -1.74 0.00 -1.66; Si 1.00 0.00 2.22; Si 1.73 1.56 -0.93; Si 1.73 -1.56 -0.93; Rh 2.71 0.00 0.56; Rh -2.71 0.00 0.58; Rh -0.02 1.52 -2.56; Rh -0.02 -1.52 -2.56; Rh 0.00 3.13 -0.02; Rh 0.00 -3.13 -0.02"}}, "on the Si site": {"solution energy, eV": {"against pure Si": {"r²SCAN": 2.67, "PBEsol": 2.9, "RPBE": 2.58, "optB86b-vdW": 2.68}, "Rh-rich": {"r²SCAN": 0.98, "PBEsol": 1.13, "RPBE": 1.0, "optB86b-vdW": 1.11}, "Si-rich": {"r²SCAN": 2.67, "PBEsol": 2.9, "RPBE": 2.58, "optB86b-vdW": 2.68}}, "agreement": "r²SCAN, PBEsol, RPBE and optB86b-vdW put its value against pure Si from 2.58 to 2.90 eV, a spread of 12% of r²SCAN's value.", "in r²SCAN": {"guest's nearest atoms' distances, Å": {"Si": [2.49, 2.49, 3.04, 3.04], "Rh": [2.51, 2.51, 2.53, 2.53, 2.64, 2.64]}, "guest's Bader charge, e": 0.18, "guest's Bader volume, Å³": 11.5, "guest's moment, μB": 1.1, "relaxation volume, Å³": 0.2, "those distances in the perfect crystal, Å": {"Rh": [2.41, 2.41, 2.42, 2.47, 2.51, 2.51], "Si": [2.66, 2.66, 3.09, 3.09]}, "guest's distance from the site, Å": 0.09, "largest move of a host atom, Å": 0.13, "strain energy of the fixed cell, eV": 0.0, "atoms around the guest (x y z from it, Å)": "Si -1.92 -1.45 -0.65; Si -1.92 1.45 -0.65; Rh -0.99 1.61 1.65; Rh -0.99 -1.61 1.65; Rh 1.88 0.00 -1.69; Rh -0.94 0.00 -2.35; Rh 1.81 1.63 1.01; Rh 1.81 -1.63 1.01; Si 0.08 -3.03 0.04; Si 0.08 3.03 0.04"}}, "added, as an interstitial": {"solution energy, eV": {"r²SCAN": 1.3, "PBEsol": 1.27, "RPBE": 1.23, "optB86b-vdW": 1.17}, "agreement": "r²SCAN, PBEsol, RPBE and optB86b-vdW put it from 1.17 to 1.30 eV, a spread of 10% of r²SCAN's value.", "in r²SCAN": {"form": "The guest lies off the sites, 1.83 Å from the nearest.", "guest's nearest atoms' distances, Å": {"Si": [2.1, 2.1, 2.18, 2.27], "Rh": [2.49, 2.49, 2.55, 2.55, 2.58, 2.72]}, "guest's Bader charge, e": -0.96, "guest's Bader volume, Å³": 11.2, "guest's moment, μB": 0.0, "relaxation volume, Å³": 11.9, "atoms around the guest (x y z from it, Å)": "Si 0.02 1.80 -1.08; Si 0.02 -1.80 -1.08; Si 2.18 0.00 -0.15; Si -0.69 0.00 2.16; Rh 1.06 1.80 1.35; Rh 1.06 -1.80 1.35; Rh -1.74 -1.73 0.68; Rh -1.74 1.73 0.68; Rh -1.73 0.00 -1.92; Rh 1.06 0.00 -2.50; Si -3.42 0.00 -0.21", "strain energy of the fixed cell, eV": 0.07}}}, "compared": {"Rh-rich": {"lowest of these sites": {"r²SCAN": "Rh site", "PBEsol": "Rh site", "RPBE": "Rh site", "optB86b-vdW": "Rh site"}, "each route's highest saddle over the guest on its lowest site, eV": {"as an interstitial": {"r²SCAN": 2.17, "PBEsol": 2.2, "RPBE": 2.04, "optB86b-vdW": 2.15}, "by Rh vacancies": {"r²SCAN": 5.6, "PBEsol": 5.47, "RPBE": 5.09, "optB86b-vdW": 5.15}, "by Si vacancies": {"r²SCAN": 1.91, "PBEsol": 2.19, "RPBE": 1.74, "optB86b-vdW": 2.17}}, "lowest of these routes": {"r²SCAN": "by Si vacancies", "PBEsol": "by Si vacancies", "RPBE": "by Si vacancies", "optB86b-vdW": "as an interstitial"}}, "Si-rich": {"lowest of these sites": {"r²SCAN": "Rh site", "PBEsol": "Rh site", "RPBE": "Rh site", "optB86b-vdW": "Rh site"}, "each route's highest saddle over the guest on its lowest site, eV": {"as an interstitial": {"r²SCAN": 3.86, "PBEsol": 3.97, "RPBE": 3.62, "optB86b-vdW": 3.72}, "by Rh vacancies": {"r²SCAN": 3.91, "PBEsol": 3.7, "RPBE": 3.51, "optB86b-vdW": 3.59}, "by Si vacancies": {"r²SCAN": 6.98, "PBEsol": 7.5, "RPBE": 6.48, "optB86b-vdW": 6.87}}, "lowest of these routes": {"r²SCAN": "as an interstitial", "PBEsol": "by Rh vacancies", "RPBE": "by Rh vacancies", "optB86b-vdW": "by Rh vacancies"}}}, "run_times": ["r²SCAN relaxation of the perfect supercell, in our DFT code (96 atoms): 36 s on 16 vCPUs (AMD EPYC).", "r²SCAN single points at the full cutoff, on the fine mesh with a search for lower electronic states, and on the coarse mesh, in our DFT code, 6 runs (96 to 97 atoms): 36 to 72 s each on one H100.", "single points in PBEsol, RPBE, optB86b-vdW, in our DFT code, 4 runs (96 to 97 atoms): 10 to 32 s each on one H100.", "relaxations of a reference crystal or molecule in each functional, in our DFT code, 8 runs (1 to 8 atoms): 6 to 96 s each on 8 vCPUs (AMD EPYC, AMD EPYC 9755).", "a search for single sites' forms with the learned potential PET-OMat-S 1.0, which only proposes structures, 2 runs (96 atoms): 125 to 135 s each on 4 vCPUs (AMD EPYC).", "r²SCAN relaxations of one site, in our DFT code, 2 runs (96 atoms): 101 to 193 s each on 8 vCPUs (AMD EPYC 9755).", "a search for forms and paths with the learned potential PET-OMat-S 1.0, which only proposes structures (97 atoms): 360 s on 8 vCPUs (Intel Xeon).", "a stretch of the search for the lowest path, which is many r²SCAN relaxations and elastic bands, in our DFT code (97 atoms): 114 s on one H100."]}